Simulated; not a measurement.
{"formula": "Cu3CoS4", "space_group": "P-43m", "property": "plasma frequency and Fermi velocity", "method": {"name": "r²SCAN", "program": "The DFT code and BoltzTraP2 26.3.1", "known_error": "In our tests on 28 metals, its plasma frequencies missed the measured ones by 13% in the median and were mostly too high, most of all in the magnets Fe and FeSn, at 1.7 and 2.6 times the measured."}, "notes": ["BoltzTraP2 interpolated the bands from 192 irreducible k-points. The sums over the Fermi surface are at 300 K, without spin–orbit coupling, averaged over magnetic domains. The plasma frequency is Drude's, unscreened. All electrons are taken to have one mean free path λ, which isn't calculated. Correlations that make electrons heavier are left out.", "These are the figures of the magnetic order that is given, and can change much with that order.", "The remaining notes are on the crystal's structure and ground state.", "Without a U, r²SCAN can turn an insulating sulfide or selenide with moments into a metal, as r²SCAN did GaV₄S₈ in our tests, though most such metals had no gap in HSE06 either.", "r²SCAN can give a metal moments that are too large, or that the real one lacks, and can choose the wrong order."], "caution": "The crystal's structure or ground state is in some doubt; see the notes after the results.", "structure": {"cell": {"a": 5.277}, "sites": [["Cu", "3c", 0, 0.5, 0.5], ["Co", "1b", 0.5, 0.5, 0.5], ["S", "4e", 0.2549, 0.2549, 0.2549]], "relaxed_in": "r²SCAN", "starting_structure": "a calculated one from the Alexandria database"}, "values": {"plasma_frequency_eV": 1.71, "rms_fermi_velocity_1e5_m_per_s": 2.21, "resistivity_times_mean_free_path_1e-16_ohm_m2": 39.5}, "ground_state": {"method": "r²SCAN", "program": "dft", "energy_above_hull_meV_per_atom": 107, "magnetic_order": "antiferromagnetic"}, "notes_on_the_results": {"notes": ["On their own k-mesh, these sums have 0.42 states per eV and atom at the Fermi level.", "The remaining notes are on the crystal's structure and ground state.", "Another structure of this formula, one built by analogy in space group I-42m, lies 69 meV per atom below the crystal.", "The Co ions lie on a symmetry axis and, by a rough count from the net moment, may have their d level partly filled, and no run started from a Jahn–Teller distortion that alternates from ion to ion. So r²SCAN could have missed a gap that needs such a distortion, or an order of the orbitals or charges.", "In its magnetic order, a distortion strains the crystal by up to 2.0%, which is averaged out in the structure that is given."]}, "run_times": {"this_property": ["r²SCAN single point with band energies, 5 runs (16 atoms, 294 k-points, spin-polarised): from 64 s (bands at 40 k-points) to 3.5 min (bands at 320 k-points) on 16 vCPUs (Intel Xeon), summing to 9.8 min.", "BoltzTraP2, band interpolation and Boltzmann transport, 3 runs (16 atoms, 20 bands): from 4 s (40 irreducible k-points) to 4 s (192 irreducible k-points) on 4 vCPUs (AMD EPYC), summing to 12 s.", "Together these used 2.6 vCPU-hours."]}}